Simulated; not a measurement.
{"formula": "Y6Rh2Te3S", "space_group": "C2/m", "property": "relaxed structure and formation energy", "method": {"name": "r²SCAN+rVV10", "program": "dft"}, "notes": ["A learned potential took the relaxation's first steps, and DFT finished it. No distortion of lower symmetry was looked for, except any that an order of spins or orbitals brings, so the crystal may be unstable against one.", "The values with spin–orbit coupling rest on a further run, with no atom moved. All the others leave it out.", "The hull is built from a list of measured and predicted phases of these elements, in the same method. Most of those were relaxed by a learned potential and then loosely by DFT, which in a few left the potential's cell as it was.", "In our tests the cohesive energies of 22 transition metals missed by 0.4 eV per atom on average, and a compound carries its elements' errors in proportion.", "The states at the Fermi level are averaged over about 0.1 eV.", "A label such as Y1 counts that element's sites, in the structure's order.", "Our list of phases has no other structure of this formula, so none was compared."], "values": {"formation_energy_eV_per_atom": -1.436, "energy_above_hull_meV_per_atom": 49, "cohesive_energy_eV_per_atom": 5.46, "band_gap_eV": 0.0, "states_at_fermi_level_per_eV_per_atom": 0.52, "unenhanced_sommerfeld_coefficient_mJ_per_K2_per_mol_of_atoms": 1.24, "density_g_per_cm3": 6.14, "volume_Å3_per_atom": 26.02, "magnetic_order": "none", "formation_energy_with_spin_orbit_eV_per_atom": -1.43, "band_gap_with_spin_orbit_eV": 0.0, "states_at_fermi_level_with_spin_orbit_per_eV_per_atom": 0.52, "dimensions_of_bonding": 3, "is_polar": false, "nearest_neighbours_Å": {"Y–Rh": 2.76, "Y–S": 2.86, "Y–Te": 3.1}, "neighbours": {"Y1": "2 Rh at 2.78 Å, 1 S at 2.86 Å and 3 Te (1 at 3.10 and 2 at 3.14 Å)", "Y2": "2 Rh at 2.76 and 2.79 Å, 1 S at 2.86 Å and 3 Te (1 at 3.12 and 2 at 3.17 Å)", "Rh": "6 Y (2 at 2.76, 2 at 2.78 and 2 at 2.79 Å) [octahedron, angles 84 to 94°]", "Te1": "6 Y (2 at 3.10 and 4 at 3.17 Å) [TeY₆ octahedron, angles 81 to 99°]", "Te2": "6 Y (2 at 3.12, 2 at 3.14 and 2 at 3.17 Å) [TeY₆ octahedron, angles 80 to 100°]", "S": "6 Y at 2.86 Å [SY₆ octahedron, angles 84 to 96°]"}, "shortest_distances_of_other_pairs_Å": {"Y–Y": 3.72}, "lowest_mixture_of_other_formulas": [{"formula": "Y6RhTe5", "space_group": "C2/m", "share_of_atoms": 0.4, "formation_energy_eV_per_atom": -1.486, "structure_is_by_analogy": true}, {"formula": "Y2TeS", "space_group": "P6_3/mmc", "share_of_atoms": 0.333, "formation_energy_eV_per_atom": -1.982, "structure_is_by_analogy": true}, {"formula": "YRh", "space_group": "Pm-3m", "share_of_atoms": 0.267, "formation_energy_eV_per_atom": -0.863, "structure_is_from": "the Materials Project"}], "energy_above_that_mixture_meV_per_atom": 49}, "structure": {"cell": {"a": 7.124, "b": 12.346, "c": 7.496, "beta": 108.69}, "sites": [["Y", "4i", 0.2271, 0, 0.2092], ["Y", "8j", 0.2399, 0.3286, 0.2101], ["Rh", "4g", 0, 0.1674, 0], ["Te", "2c", 0, 0, 0.5], ["Te", "4h", 0, 0.3367, 0.5], ["S", "2b", 0, 0.5, 0]], "relaxed_in": "r²SCAN+rVV10", "before_relaxation": {"source": "a calculated one from the Alexandria database", "space_group": "C2/m", "cell": {"a": 7.17, "b": 12.438, "c": 7.558, "beta": 108.71}, "sites": [["Y", "4i", 0.228, 0, 0.2099], ["Y", "8j", 0.2396, 0.3291, 0.2102], ["Rh", "4g", 0, 0.1674, 0], ["Te", "2c", 0, 0, 0.5], ["Te", "4h", 0, 0.3364, 0.5], ["S", "2b", 0, 0.5, 0]]}}, "notes_on_the_results": {"notes": ["Through its 3 Te and 1 S, each Y shares edges with 5 Y, and corners with 10 Y (Y–S/Te–Y 80 to 180°). That count leaves out Rh.", "The formation energy is relative to hcp Y (ferromagnetic in r²SCAN+rVV10, unlike the real metal; the moments lower that metal by about 40 meV per Y atom), fcc Rh, trigonal Te and orthorhombic S₈.", "No lower state came from starting with parallel or opposed spins."], "on_the_method": {"known_error": "On compounds with a large volume per atom in our tests, it missed measured formation enthalpies by 0.06 eV per atom and volumes by 1.7% on average. Its competing phases and elements may have used any of our builds. Put on one zero, their energies agreed within 0.13 meV per atom in nine of ten, but about one magnetic run in fifty ended in another state."}}, "run_times": {"relaxation_and_ground_state": ["The learned potential PET-MAD, first guess at the structure, which DFT may not use (12 atoms): 9 s on 4 vCPUs (Intel Xeon).", "r²SCAN+rVV10 single point (12 atoms, 30 k-points, spin-polarised): 43 s on 4 vCPUs (Intel Xeon).", "r²SCAN+rVV10 single point, 12 runs: from 4 s (12 atoms, 144 k-points, light settings) to 46 s (24 atoms, 60 k-points, spin-polarised, light settings) on 16 vCPUs, summing to 3.9 min.", "r²SCAN+rVV10 relaxation (12 atoms, 135 k-points, 5 steps): 10 s on 16 vCPUs (AMD EPYC).", "r²SCAN+rVV10 single point with band energies (12 atoms, 160 k-points, bands at 241 k-points): 33 s on 16 vCPUs (Intel Xeon).", "r²SCAN+rVV10 single point with density of states (12 atoms, 4×4×4 k-mesh, 8×8×8 k-mesh for the density of states): 17 s on 16 vCPUs (Intel Xeon).", "r²SCAN+rVV10+SOC single point with density of states (12 atoms, 4×4×4 k-mesh, 8×8×8 k-mesh for the density of states): 26 s on 16 vCPUs (AMD EPYC).", "Together these used 89 vCPU-minutes."]}}